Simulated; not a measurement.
{"material": "amorphous Si₆₉N₂₄H₇ at 2.191 g/cm³", "family": "covalent amorphous films", "design": {"base": "Si", "second": "N", "second_percent": 24, "third": "H", "third_percent": 7, "fourth": null, "fourth_percent": 0, "packing": 87}, "nominal_atomic_percent": {"H": 7.0, "N": 24.0, "Si": 69.0}, "method": "One cell of this glass, which learned potentials quenched from the melt and DFT then relaxed. One cell's values scatter about the glass's. Springs hindered gas molecules from forming while it was hot, and where there is Si they also hinder any O from bonding to C or H. The density is an input. So fast a quench leaves far more dangling bonds than a real film has, and the composition may really crystallise or unmix. VASP then calculated the cells in r²SCAN+rVV10 at one k-point, without spin. A cell counts as relaxed if no force is over 0.15 eV/Å. A learned potential proposes how the ions follow a strain or a field, and directions in which it slides are pinned. That can leave one cell's modulus a fifth too high. The moduli are Voigt's averages, an upper bound. Neighbours are counted within 0.4 Å of the sum of their covalent radii but not across four-membered rings, and their means are over the atoms other than hydrogen. The mean bond length averages each kind of bond's median, and leaves out bonds to hydrogen. The formation energy is from the elements' crystals and molecules, whose runs had their own cutoff and k-meshes, with no correction. The electrons' responses are plain r²SCAN's. The spectrum is of independent electrons on a finer mesh, with the empty bands raised by HSE06's shift. The index is at 633 nm, from ε∞ in a finite field, with that spectrum's dispersion. A defect's absorption can pull a cell's index below √ε∞.", "check_against_measurements": {"summary": "Against measurements on deposited films, at their measured densities, this method's mean error, and its root-mean-square error in a change, were: Young's modulus 15% high and 31% (9 cases, and 4 with no value); index 31% high and 76% (10 cases, and 7 with no value); dielectric constant κ 4% low and 23% (13 cases, and 1 with no value). Over amorphous materials of all sorts, they were 1% high and 2% for 50 bond lengths, and 1% high and 13% for 53 coordination numbers. The index did no better than predicting no change. No formation energy or thermal conductivity was compared.", "properties": {"Young's modulus": {"bar": "missed, with an error in a change of 31%, against a bar of 22% and 143% for predicting no change", "least_change_taken_as_resolved": "37%"}, "dielectric constant κ": {"bar": "missed, with an error in a change of 23%, against a bar of 15% and 40% for predicting no change", "least_change_taken_as_resolved": "27%"}, "mean bond length": {"bar": "missed, with an error in a change of 2.7% among films, against a bar of 2% and 22% for predicting no change", "least_change_taken_as_resolved": "4%"}, "mean coordination number": {"bar": "missed, with an error in a change of 13% (15% among films), against a bar of 10% and 69% for predicting no change", "least_change_taken_as_resolved": "17%"}}, "failed": {"refractive index": "an error in a change of 76%, against a bar of 3.5% and 18% for predicting no change"}}, "atoms_in_the_cell": {"H": 7, "N": 25, "Si": 72}, "density_g_per_cm3": 2.191, "youngs_modulus_gpa": 105.7, "mean_coordination": 3.66, "mean_bond_length_angstrom": 2.131, "formation_energy_ev_per_atom": -0.222, "pressure_gpa": -4.268, "bulk_modulus_gpa": 58.276, "shear_modulus_gpa": 44.126, "hse06_gap_between_levels_at_gamma_ev": 0.215, "failures": ["It gave no response to a field. Its gap in r²SCAN is under 0.25 eV, which is too narrow for a finite field."], "structure_from_the_learned_potential": {"cubic_cell_side_angstrom": 12.172, "positions_angstrom": {"H": [[11.166, 10.93, 12.109], [9.903, 1.2, 9.731], [3.899, 2.441, 11.682], [5.331, 10.511, 3.129], [10.218, 4.369, 10.456], [0.934, 2.067, 0.527], [10.834, 7.798, 8.255]], "N": [[3.751, 11.82, 0.93], [7.398, 4.198, 8.432], [11.789, 6.899, 10.512], [5.751, 3.42, 10.108], [7.808, 4.789, 11.404], [5.238, 2.394, 7.47], [6.311, 6.504, 9.726], [5.914, 0.805, 11.481], [5.916, 0.814, 2.142], [7.065, 8.357, 11.238], [8.032, 8.8, 8.564], [6.033, 3.221, 0.732], [8.564, 4.028, 1.94], [0.855, 5.881, 0.66], [6.292, 10.545, 0.739], [9.136, 11.421, 8.19], [10.126, 9.353, 10.252], [2.026, 3.814, 2.263], [11.401, 4.372, 2.552], [10.204, 5.869, 0.443], [7.347, 1.273, 9.047], [9.02, 9.546, 0.653], [11.612, 8.446, 0.55], [7.774, 10.967, 10.553], [9.157, 6.714, 10.013]], "Si": [[1.427, 10.417, 3.111], [3.582, 3.606, 3.129], [8.086, 8.702, 6.775], [0.015, 3.219, 7.416], [4.973, 5.368, 3.955], [0.85, 2.617, 5.336], [0.401, 9.269, 6.532], [5.613, 9.523, 2.007], [2.27, 11.915, 9.749], [2.619, 8.348, 3.64], [4.546, 11.34, 9.068], [5.647, 2.552, 2.299], [9.037, 7.056, 3.445], [5.47, 12.077, 0.744], [5.365, 2.485, 11.499], [9.333, 6.781, 5.898], [9.019, 0.985, 8.558], [4.036, 7.175, 5.36], [9.835, 2.719, 6.935], [10.518, 7.728, 9.676], [7.241, 4.448, 0.833], [11.688, 2.812, 3.38], [4.152, 6.676, 0.397], [2.917, 3.579, 5.337], [5.247, 10.773, 5.173], [3.622, 3.085, 7.491], [8.24, 4.528, 6.891], [7.966, 3.042, 3.315], [0.807, 5.128, 2.252], [8.807, 10.192, 9.361], [5.858, 6.041, 1.908], [9.399, 5.395, 11.129], [2.67, 8.885, 6.961], [9.91, 5.161, 2.024], [1.788, 1.657, 8.182], [5.505, 7.602, 10.895], [1.939, 0.461, 6.031], [2.186, 5.592, 11.726], [1.322, 2.148, 1.968], [9.848, 2.069, 4.628], [2.38, 8.359, 9.242], [0.993, 10.096, 8.696], [9.448, 9.222, 2.357], [10.523, 9.614, 11.945], [2.964, 10.552, 12.098], [6.693, 3.996, 5.071], [6.786, 4.842, 9.954], [3.089, 5.401, 6.825], [6.035, 8.506, 5.353], [10.334, 11.927, 4.945], [7.697, 7.586, 9.807], [11.837, 8.902, 2.268], [6.602, 0.049, 10.076], [2.772, 0.166, 2.346], [3.723, 10.966, 6.917], [6.446, 2.72, 8.666], [8.843, 11.019, 6.494], [0.824, 5.52, 7.537], [1.128, 6.449, 9.741], [11.667, 6.782, 0.064], [7.385, 0.711, 3.087], [4.131, 9.416, 10.334], [11.798, 7.044, 5.964], [7.538, 9.871, 11.933], [0.374, 11.109, 5.089], [0.616, 7.096, 3.663], [8.789, 11.109, 3.456], [6.794, 7.802, 3.146], [7.054, 0.018, 5.414], [3.46, 8.648, 1.446], [5.615, 1.944, 5.779], [3.858, 0.514, 4.542]]}}, "structure_relaxed_by_dft": {"cubic_cell_side_angstrom": 12.172, "positions_angstrom": {"H": [[11.235, 10.917, 12.075], [9.911, 1.253, 9.737], [3.891, 2.433, 11.753], [5.292, 10.542, 3.082], [10.2, 4.355, 10.425], [0.987, 2.15, 0.498], [10.823, 7.781, 8.224]], "N": [[3.762, 11.817, 0.948], [7.387, 4.21, 8.449], [11.781, 6.878, 10.49], [5.751, 3.43, 10.145], [7.8, 4.812, 11.412], [5.197, 2.437, 7.531], [6.307, 6.524, 9.725], [5.922, 0.819, 11.504], [5.927, 0.792, 2.173], [7.074, 8.374, 11.236], [8.04, 8.815, 8.558], [6.056, 3.216, 0.759], [8.563, 4.025, 1.942], [0.875, 5.824, 0.633], [6.302, 10.548, 0.733], [9.137, 11.45, 8.201], [10.122, 9.336, 10.247], [2.075, 3.801, 2.291], [11.422, 4.371, 2.542], [10.215, 5.85, 0.43], [7.335, 1.28, 9.065], [9.066, 9.553, 0.65], [11.643, 8.414, 0.524], [7.79, 10.979, 10.563], [9.153, 6.712, 10.008]], "Si": [[1.457, 10.385, 3.112], [3.619, 3.63, 3.191], [8.075, 8.747, 6.758], [12.137, 3.258, 7.409], [5.029, 5.371, 3.884], [0.777, 2.581, 5.341], [0.376, 9.289, 6.519], [5.617, 9.546, 2.013], [2.215, 11.945, 9.745], [2.665, 8.325, 3.637], [4.508, 11.378, 9.134], [5.689, 2.53, 2.315], [9.075, 7.049, 3.41], [5.484, 12.077, 0.754], [5.358, 2.495, 11.533], [9.329, 6.838, 5.86], [9.011, 1.009, 8.576], [4.105, 7.135, 5.278], [9.802, 2.72, 6.922], [10.516, 7.714, 9.656], [7.239, 4.476, 0.844], [11.682, 2.795, 3.353], [4.129, 6.63, 0.337], [2.859, 3.52, 5.359], [5.275, 10.801, 5.275], [3.598, 3.173, 7.532], [8.203, 4.546, 6.897], [7.954, 3.027, 3.324], [0.841, 5.121, 2.237], [8.821, 10.206, 9.366], [5.882, 6.099, 1.857], [9.401, 5.39, 11.119], [2.631, 8.907, 6.982], [9.919, 5.155, 2.021], [1.764, 1.713, 8.179], [5.512, 7.614, 10.911], [1.905, 0.46, 6.024], [2.184, 5.378, 11.647], [1.345, 2.153, 1.953], [9.842, 2.037, 4.599], [2.339, 8.409, 9.246], [0.966, 10.134, 8.673], [9.531, 9.205, 2.345], [10.564, 9.605, 11.924], [3.004, 10.528, 12.116], [6.67, 3.993, 5.066], [6.773, 4.86, 9.965], [3.022, 5.429, 6.733], [6.059, 8.546, 5.299], [10.276, 11.873, 4.863], [7.7, 7.596, 9.8], [11.886, 8.859, 2.243], [6.596, 0.049, 10.095], [2.78, 0.159, 2.369], [3.733, 10.943, 6.978], [6.433, 2.734, 8.702], [8.82, 11.074, 6.494], [0.791, 5.562, 7.513], [1.138, 6.446, 9.729], [11.697, 6.746, 0.043], [7.339, 0.567, 3.193], [4.129, 9.407, 10.315], [11.795, 7.062, 5.945], [7.565, 9.877, 11.943], [0.348, 11.122, 5.057], [0.669, 7.066, 3.658], [8.623, 10.888, 3.55], [6.833, 7.847, 3.069], [6.994, 0.129, 5.552], [3.489, 8.602, 1.438], [5.582, 1.978, 5.856], [3.904, 0.467, 4.569]]}}, "run_times": ["melt and quenches on learned NEPs in LAMMPS, and an anneal on PET-MAD-S 1.6, 6 runs (103 to 109 atoms): 4,267 to 8,671 s each on 4 vCPUs (AMD EPYC).", "r²SCAN+rVV10 relaxation in VASP, 6 runs (103 to 109 atoms): 268 to 1,037 s each on 16 vCPUs (AMD EPYC, Intel Xeon).", "r²SCAN response to a field in VASP, with no result: 79 s on 16 vCPUs (AMD EPYC).", "r²SCAN+rVV10 elastic constants in VASP, 6 runs (103 to 109 atoms): 973 to 2,588 s each on 16 vCPUs (AMD EPYC, Intel Xeon).", "HSE06 levels in VASP, 4 runs (103 to 109 atoms): 141 to 936 s each on 16 vCPUs (AMD EPYC).", "r²SCAN optical spectrum in VASP, 4 runs (103 to 109 atoms): 513 to 874 s each on 16 vCPUs (AMD EPYC).", "r²SCAN response to a field in VASP, 3 runs (103 to 109 atoms): 1,529 to 2,649 s each on 16 vCPUs (AMD EPYC).", "r²SCAN response to a field in VASP (again, by damped steps, as the Born charges had missed their sum rule), 2 runs (103 to 104 atoms): 4,232 to 7,458 s each on 16 vCPUs (AMD EPYC).", "r²SCAN+rVV10 force constants in VASP, 3 runs (103 to 109 atoms): 888 to 1,302 s each on 16 vCPUs (AMD EPYC)."]}